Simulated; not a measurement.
{"formula": "V4AlSiC2", "space_group": "P-6m2", "property": "orbital make-up of the electronic states", "method": {"name": "r²SCAN, with Löwdin's projections of the states", "program": "our DFT code", "known_error": "In our tests on 61 crystals, our DFT code and VASP agreed within 0.05 eV on a centre and 1 point on a share nine times in ten, but another choice of orbitals often changes a share by 10 to 60% of itself, and typically moves a centre by 0.1 eV, or by 0.3 for an early metal's d and 0.7 for a metal's p."}, "notes": ["Our DFT code projects the states on free atoms' orbitals, made orthogonal by Löwdin's method, and our own script averages over energy, so counts and shares are approximate.", "A shell's centre is the mean energy of the middle 80% of its filled states, over all its element's atoms, and its marks are the means around their 10% and 90% points. Its count includes its share of the bonds, so a formally empty shell has one too.", "Energies are from the Fermi level, and states are counted down to −17 eV. A shell may have gaps between its marks, so its centre is a mean and needn't be a level. Weight in a distant band can pull a mark far out, and the centre too.", "Densities of states are of both spins, and are converged to about 5%, except beside narrow peaks and in dips. Those at the Fermi level are averaged over about 0.1 eV, so beside a steep edge they take in its tail.", "The rest of the states lies in shells that aren't named, such as most elements' outer s, or in no orbital, as between the atoms. Most metals' empty p shells aren't projected on, so their neighbours' counts and shares take in part of that weight."], "values": {"filled_shells": {"V 3d": {"electrons_per_atom": 3.9, "centre_eV": -2.74, "lower_mark_eV": -6.6, "upper_mark_eV": -0.4}, "Al 3p": {"electrons_per_atom": 2.3, "centre_eV": -3.39, "lower_mark_eV": -7.3, "upper_mark_eV": -1.4}, "Si 3p": {"electrons_per_atom": 2.8, "centre_eV": -4.16, "lower_mark_eV": null, "upper_mark_eV": -1.8}, "C 2p": {"electrons_per_atom": 3.3, "centre_eV": -4.66, "lower_mark_eV": -6.2, "upper_mark_eV": -3.3}}, "states_at_the_fermi_level_per_eV_per_atom": 0.45, "mean_states_per_eV_per_atom_in_ranges_from_the_fermi_level": {"−1.5 to 0 eV": 0.44, "−0.3 to 0 eV": 0.55, "0 to 0.3 eV": 0.51, "0 to 1.5 eV": 0.8}, "shares_at_the_fermi_level_percent": {"V 3d": 89, "Si 3p": 5, "C 2p": 2, "Al 3p": 2, "the rest": 2}, "states_at_the_fermi_level_per_eV_per_atom_of_its_element": {"V 3d": 0.8, "Al 3p": 0.058, "Si 3p": 0.18, "C 2p": 0.036}}, "structure": {"cell": {"a": 2.914, "c": 12.525}, "sites": [["V", "2g", 0, 0, 0.3482], ["V", "2h", "1/3", "2/3", 0.1707], ["Al", "1a", 0, 0, 0], ["Si", "1d", "1/3", "2/3", 0.5], ["C", "2i", "2/3", "1/3", 0.258]], "relaxed_in": "r²SCAN", "starting_structure": "a calculated one, made by putting other elements into a structure from the Materials Project or the Crystallography Open Database and relaxing it with the learned potential PET-OMat"}, "ground_state": {"method": "r²SCAN", "program": "our DFT code", "energy_above_hull_meV_per_atom": 28, "magnetic_order": "none"}, "notes_on_the_results": {"notes": ["Part of Si 3p lies far down, among the s bands, which pull its lower mark down to −8.7 eV, so that isn't given as a value.", "Within 1.5 eV of the Fermi level the density of states, per eV and atom and averaged over about 0.1 eV, is highest (1.38) at the upper end of that range. Within 1.5 eV of the Fermi level it is lowest (0.34) at −1.25 eV."]}, "run_times": {"this_property": ["Our DFT code, r²SCAN single point with density of states (8 atoms, 588 k-points, 4,056-point k-mesh for the density of states): 43 s on 4 vCPUs (AMD EPYC)."]}}